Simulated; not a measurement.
{"formula": "CaH2", "space_group": "P6_3/mmc", "property": "elastic stiffness", "method": {"name": "r²SCAN, from the stresses under strains of about 1% with the atoms relaxed, at 0 K", "program": "dft", "known_error": "In our tests of r²SCAN on semiconductors and insulators without moments, the bulk modulus was typically 6% from the measured one (167 crystals), and the shear modulus 4%, mostly too high (57)."}, "notes": ["The constants are the independent ones, in Voigt's notation, with x along a and y in the plane of a and b.", "The first three moduli are a polycrystal's, as Hill's means of Reuss's and Voigt's bounds, and they give the sound speeds and the Debye temperature. The hydrostatic bulk modulus is a single crystal's, in the limit of zero pressure. The minimum conductivity is Cahill's estimate of what vibrations alone would carry in the same solid fully disordered, at high temperature, and isn't the crystal's.", "An elastically stable crystal can still have unstable vibrations.", "The remaining notes are on the crystal's structure and ground state.", "A real form can lie above another if it is made at high pressure or temperature. DFT can also misrank two forms, as r²SCAN puts rutile above anatase, and hcp Co above bcc.", "The gap in r²SCAN is typically 20 to 30% too narrow, by our tests."], "structure": {"cell": {"a": 3.798, "c": 5.334}, "sites": [["Ca", "2c", "1/3", "2/3", 0.25], ["H", "2a", 0, 0, 0], ["H", "2d", "1/3", "2/3", 0.75]], "relaxed_in": "r²SCAN", "starting_structure": "a calculated one from the Materials Project"}, "values": {"bulk_modulus_GPa": 50.3, "shear_modulus_GPa": 32.6, "young_modulus_GPa": 80.4, "poisson_ratio": 0.23, "elastically_stable": true, "elastic_constants_GPa": {"C11": 104, "C12": 60.0, "C13": 22.3, "C33": 64.6, "C44": 48.2}, "density_g_per_cm3": 2.1, "hydrostatic_bulk_modulus_GPa": 47.1, "bulk_modulus_bounds_GPa": [47.1, 53.6], "shear_modulus_bounds_GPa": [30.3, 34.9], "universal_anisotropy_index": 0.91, "bulk_over_shear_modulus": 1.54, "young_moduli_along_x_y_z_GPa": [68.3, 68.3, 58.5], "linear_compressibilities_along_x_y_z_per_TPa": [4.4, 4.4, 12.4], "longitudinal_sound_speed_km_per_s": 6.69, "transverse_sound_speed_km_per_s": 3.94, "mean_sound_speed_km_per_s": 4.37, "debye_temperature_K": 583, "minimum_lattice_thermal_conductivity_W_per_m_K": 1.6}, "measured": ["Measured on CaH2 (distorted PbCl2 type, Pnma): density 1.9 g/cm³.", "Measured on CaH2 (orthorhombic, Pnma): density 1.9 g/cm³ (calculated from unit cell)."], "ground_state": {"method": "r²SCAN", "program": "dft", "energy_above_hull_meV_per_atom": 61, "magnetic_order": "none"}, "notes_on_the_results": {"notes": ["The remaining notes are on the crystal's structure and ground state.", "The crystal lies 61 meV per atom above another structure of this formula, a measured one (COD 4103660) in space group Pnma."]}, "run_times": {"this_property": ["r²SCAN relaxation in a fixed cell for the elastic constants, 2 runs (6 atoms, 384 k-points, 1 step): 5 to 7 s each on 4 vCPUs (AMD EPYC).", "r²SCAN relaxation in a fixed cell for the elastic constants, 2 runs (6 atoms, 384 k-points, 3 steps): 5 to 6 s each on 16 vCPUs (AMD EPYC).", "Together these used 3.7 vCPU-minutes."]}}